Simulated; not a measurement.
{"formula": "HgSnS", "space_group": "P3m1", "property": "Seebeck coefficient against doping and temperature", "of": {"carriers": "holes"}, "method": {"name": "Boltzmann equation at a constant relaxation time, on HSE06's bands with spin–orbit coupling, as our own script fitted them to its levels and r²SCAN's", "program": "The DFT code and BoltzTraP2 26.3.1", "known_error": "In our tests on 16 doped crystals with gaps under 1 eV in r²SCAN, it missed 66 measured coefficients by 20 μV/K in the median, and nine in ten by under 70."}, "notes": ["BoltzTraP2 interpolated the bands from 605 k-points that symmetry leaves distinct, and misses further points near the edges by about 1 meV.", "The undoped values hang on the gap, and the coefficient above all on the assumption that electrons and holes have the same relaxation time. At 300 K they hold only for a perfect crystal, since a real one's defects can outnumber so few carriers. At 300 K the coefficient can be tens of μV/K off, since the sums count no state over 18 kT from the Fermi level.", "Each mass is that of one parabolic band with as many holes and the same conductivity or Seebeck coefficient. Those are of the holes alone, and count the undoped crystal's own among them.", "While one sign of carrier conducts, the coefficient depends on how the relaxation time changes with energy, and not on its length. The second set of values has scattering in proportion to the density of states, which in doped crystals missed measurements by more, nearly always falling short, and sometimes had the wrong sign.", "The highest power factor is sought among the dopings of 10¹⁷ to 10²¹ per cm³ that give the coefficient the carriers' own sign, and leave the Fermi level within 0.5 eV of the gap.", "Doping only moves the Fermi level in the static crystal's bands, which is crude at 10²¹ per cm³. Phonon drag and polarons are left out, and whether the crystal can be so doped or so heated isn't calculated."], "caution": "Some of these results are doubtful; see the notes after them.", "structure": {"cell": {"a": 3.705, "c": 7.263}, "sites": [["Hg", "1a", 0, 0, 0], ["Sn", "1b", "1/3", "2/3", 0.4065], ["S", "1c", "2/3", "1/3", 0.6091]], "relaxed_in": "r²SCAN+rVV10", "starting_structure": "a calculated one from the Alexandria database"}, "values": {"net_doping_per_cm3": [1e+18, 1e+19, 1e+20, 1e+21], "seebeck_coefficient_microvolt_per_K": {"300 K": [522, 324, 135, 27], "600 K": [515, 395, 201, 56], "900 K": [-5, 344, 245, 88]}, "seebeck_coefficient_with_scattering_by_density_of_states_microvolt_per_K": {"300 K": [500, 303, 117, 14], "600 K": [436, 370, 177, 28], "900 K": [-103, 276, 213, 44]}, "seebeck_coefficient_by_axis_microvolt_per_K": {"a": {"300 K": [562, 364, 170, 41], "600 K": [203, 435, 244, 83], "900 K": [-382, 86, 290, 126]}, "c": {"300 K": [519, 322, 132, 24], "600 K": [559, 391, 196, 50], "900 K": [247, 394, 239, 79]}}, "conductivity_over_relaxation_time_1e18_per_ohm_m_s": {"300 K": [0.082, 0.81, 7.8, 58], "600 K": [0.082, 0.74, 7.2, 57], "900 K": [0.45, 0.8, 6.7, 56]}, "conductivity_over_relaxation_time_by_axis_1e18_per_ohm_m_s": {"a": {"300 K": [0.008, 0.081, 0.93, 15], "600 K": [0.015, 0.1, 1.1, 15], "900 K": [0.27, 0.2, 1.2, 16]}, "c": {"300 K": [0.23, 2.3, 21, 140], "600 K": [0.21, 2.0, 19, 140], "900 K": [0.8, 2.0, 18, 140]}}, "undoped_seebeck_coefficient_microvolt_per_K": {"300 K": -154, "600 K": -106, "900 K": -88}, "undoped_seebeck_coefficient_with_scattering_by_density_of_states_microvolt_per_K": {"300 K": -587, "600 K": -275, "900 K": -167}, "undoped_seebeck_coefficient_by_axis_microvolt_per_K": {"a": {"300 K": -1028, "600 K": -566, "900 K": -412}, "c": {"300 K": 492, "600 K": 260, "900 K": 179}}, "undoped_conductivity_over_relaxation_time_1e18_per_ohm_m_s": {"300 K": 3.9e-05, "600 K": 0.037, "900 K": 0.46}, "undoped_conductivity_over_relaxation_time_by_axis_1e18_per_ohm_m_s": {"a": {"300 K": 2.5e-05, "600 K": 0.025, "900 K": 0.31}, "c": {"300 K": 6.7e-05, "600 K": 0.062, "900 K": 0.75}}, "undoped_carriers_of_each_sign_per_cm3": {"300 K": 200000000000000.0, "600 K": 2e+17, "900 K": 2.7e+18}, "fermi_level_below_the_valence_band_top_eV": {"300 K": [-0.1, -0.04, 0.04, 0.3], "600 K": [-0.25, -0.13, 0.01, 0.29], "900 K": [-0.32, -0.23, -0.04, 0.28]}, "conductivity_mass_in_electron_masses": {"300 K": [0.34, 0.35, 0.36, 0.49], "600 K": [0.38, 0.38, 0.39, 0.49], "900 K": [0.41, 0.41, 0.42, 0.51]}, "seebeck_mass_in_electron_masses": {"300 K": [1.2, 1.2, 1.1, 0.9], "600 K": [1.1, 1.1, 1.0, 0.95], "900 K": [1.0, 1.0, 1.0, 1.0]}, "highest_power_factor_over_relaxation_time_1e10_W_per_m_K2_s": {"300 K": 14, "600 K": 30, "900 K": 49}, "doping_at_that_power_factor_per_cm3": {"300 K": 7e+19, "600 K": 2e+20, "900 K": 3e+20}, "seebeck_coefficient_at_that_power_factor_microvolt_per_K": {"300 K": 164, "600 K": 162, "900 K": 156}, "gap_of_these_bands_eV": 0.62}, "ground_state": {"method": "r²SCAN+rVV10", "program": "dft", "energy_above_hull_meV_per_atom": 133, "magnetic_order": "none"}, "notes_on_the_results": {"notes": ["The bands are r²SCAN's, corrected by a fit to HSE06's own levels at 65 k-points. Near the edges the fit misses a point that is left out of it by about 1 meV, on average.", "The bands have a gap of 0.62 eV, against a gap of 0.44 eV in r²SCAN with spin–orbit coupling.", "Within 0.3 eV of their top, the valence bands have maxima at Γ (one valley).", "The undoped crystal's own electrons and holes change the coefficient by 10 μV/K or more up to 10¹⁸ per cm³ at 600 K and up to 10¹⁹ at 900 K, and the second set's often at heavier doping and lower temperature too. Those values, of which some even have their sign reversed, hang on the gap, and on giving electrons and holes the same relaxation time.", "The values without an axis are for grains of all orientations side by side. It can conduct under 5% as well in the plane of a and b as it does at best, so the coefficient there is of little use, and a few carriers of the other sign can set it.", "The remaining notes are on the crystal's structure and ground state.", "Another structure of this formula, one from Alexandria in space group P2_1/m, lies 41 meV per atom below the crystal.", "In r²SCAN+rVV10, a gap as narrow as this crystal's is often half the real one, or less."]}, "run_times": {"this_property": ["r²SCAN single point, 2 runs (3 atoms): 5 s (144 k-points) and 9 s (500 k-points) on 4 vCPUs (AMD EPYC).", "r²SCAN single point with band energies, 3 runs (3 atoms, 375 k-points): from 6 s (bands at 15 k-points) to 14 s (bands at 208 k-points) on 4 vCPUs (AMD EPYC), summing to 28 s.", "r²SCAN+SOC single point with band energies, 4 runs (3 atoms, 243 k-points): from 8 s (bands at 17 k-points) to 24 s (bands at 58 k-points) on 4 vCPUs, summing to 61 s.", "r²SCAN+SOC single point with band energies, 3 runs (3 atoms, 243 k-points): from 10 s (bands at 126 k-points) to 13 s (bands at 180 k-points) on 16 vCPUs (AMD EPYC), summing to 35 s.", "Gaussian-process model of a hybrid's correction to the bands, 3 runs: 1 to 2 s each on 4 vCPUs (AMD EPYC), summing to 4 s.", "HSE06+SOC single point with band energies, 2 runs (3 atoms, 108 k-points, light settings): 51 s (bands at 20 k-points) and 52 s (bands at 28 k-points) on 16 vCPUs (AMD EPYC).", "BoltzTraP2, band interpolation and Boltzmann transport (3 atoms, 4 bands, 605 irreducible k-points): 41 s on 4 vCPUs (AMD EPYC).", "BoltzTraP2, band interpolation and search for valleys (3 atoms, 4 bands, 605 irreducible k-points): 40 s on 4 vCPUs (AMD EPYC).", "Together these used 49 vCPU-minutes."]}}